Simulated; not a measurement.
{"formula": "CaBi2ZrO6", "space_group": "R3", "property": "Pockels effect", "method": {"name": "r²SCAN perturbation theory for χ⁽²⁾, the Raman tensors, the Born charges and the vibrations at Γ, in a clamped cell at 0 K and at low optical frequency", "program": "The DFT code, with our own scripts for combining those by Veithen, Gonze and Ghosez's formula", "known_error": "In our tests on ten bulk crystals with gaps over 1.5 eV in r²SCAN, a main entry was typically 16% from the measured one and 0.6 to 1.3 times it, but three or four times off against films of AlN and GaN, and other entries were rougher."}, "notes": ["r is in Voigt's notation, with x along a and z along c. Symmetry gives the entries that aren't listed, and all change sign in the inverted crystal.", "Each largest value is over all polarisations of the light and directions of the field. The field's sense, which isn't given, is the one that makes r positive, and its parts' signs follow that.", "A field E changes the refractive index n by −n³rE/2.", "Where a cation has a lone pair, as Pb, Bi and Sn can, r²SCAN can greatly overstate the polar distortion, as it did in PbTiO₃ and Sn₂P₂S₆.", "The tests that give the known error had no compound of Bi.", "The values leave out spin–orbit coupling.", "The remaining notes are on the crystal's structure and ground state.", "With spin–orbit coupling a gap in r²SCAN is usually too narrow, so it needn't be nearer the real one than the gap without."], "structure": {"cell": {"a": 5.932, "c": 14.879}, "sites": [["Ca", "3a", 0, 0, 0], ["Bi", "3a", 0, 0, 0.2172], ["Bi", "3a", 0, 0, 0.714], ["Zr", "3a", 0, 0, 0.5042], ["O", "9b", 0.0148, 0.4199, 0.7804], ["O", "9b", 0.0271, 0.7503, 0.6087]], "relaxed_in": "r²SCAN", "starting_structure": "a calculated one from the Alexandria database"}, "values": {"largest_r_pm_per_V": 19.0, "largest_n3r_pm_per_V": 216, "largest_n3r_over_the_permittivity_along_the_field_pm_per_V": 7.56, "of_the_largest_r": {"light_polarised": "at θ = 53° from z and φ = −12° from x", "field": "at θ = 51° from z and φ = −36° from x", "electrons_part_pm_per_V": 1.57, "ions_part_pm_per_V": 17.4, "clamped_permittivity_along_the_field": 30.7, "vibrations_that_give_most": [{"frequency_cm-1": 75, "part_pm_per_V": 5.84, "kinetic_energy": "84% on Bi"}, {"frequency_cm-1": 149, "part_pm_per_V": 4.92, "kinetic_energy": "53% on O, 24% on Bi and 15% on Zr"}, {"frequency_cm-1": 140, "part_pm_per_V": 3.03, "kinetic_energy": "42% on Bi, 29% on O and 23% on Zr"}]}, "of_the_largest_n3r_over_the_permittivity": {"light_polarised": "at θ = 56° from z and φ = −12° from x", "field": "at θ = 30° from z and φ = −36° from x", "refractive_index": 2.251, "r_pm_per_V": 17.7, "electrons_part_pm_per_V": 1.47, "ions_part_pm_per_V": 16.3, "clamped_permittivity_along_the_field": 26.7, "vibrations_that_give_most": [{"frequency_cm-1": 149, "part_pm_per_V": 6.74, "kinetic_energy": "53% on O, 24% on Bi and 15% on Zr"}, {"frequency_cm-1": 75, "part_pm_per_V": 3.83, "kinetic_energy": "84% on Bi"}]}, "r_pm_per_V": {"r33": -12.9, "r13": -11.4, "r51": -9.53, "r22": -6.43, "r41": -4.13, "r11": -3.7}, "electrons_parts_pm_per_V": {"r33": -1.06, "r13": -0.99, "r51": -1.05, "r22": -0.26, "r41": 0.0, "r11": -0.4}, "ions_parts_pm_per_V": {"r33": -11.8, "r13": -10.5, "r51": -8.49, "r22": -6.17, "r41": -4.13, "r11": -3.3}, "refractive_indices_for_light_polarised": {"across c": 2.273, "along c": 2.206}}, "ground_state": {"method": "r²SCAN", "program": "dft", "energy_above_hull_meV_per_atom": 46, "magnetic_order": "none"}, "notes_on_the_results": {"notes": ["The electrons' response keeps r²SCAN's own gap, which is about 3.9 eV on its k-mesh, though a mesh can miss the band edges. The cell is clamped, as above its acoustic resonances, so the part that a piezoelectric strain adds is left out.", "The product n³r is largest for about the same light and field as r.", "The remaining notes are on the crystal's structure and ground state.", "Without spin–orbit coupling, a wide gap in r²SCAN of an oxide of Bi is typically within about 10% of the measured edge of absorption."]}, "run_times": {"this_property": ["r²SCAN DFPT Raman tensors and χ⁽²⁾ with their ground state (10 atoms, 3×3×3 k-mesh, 5×5×5 k-mesh for the density and further k-points of its own for the field's response): 23 s on 16 vCPUs (AMD EPYC).", "r²SCAN DFPT Γ-point phonons, permittivity and Born charges with their ground state (10 atoms, 4×4×4 k-mesh, further k-points of its own for the field's response): 24 s on 16 vCPUs (Intel Xeon).", "Together these used 13 vCPU-minutes."]}}